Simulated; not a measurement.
{"formula": "TiTa2O6", "space_group": "C2/m", "property": "electric field gradients and quadrupole couplings", "method": {"name": "r²SCAN+U (U = 1.4 eV on Ti)", "program": "dft", "known_error": "In our tests on 74 crystals, none a known magnet or with a U, 83 quadrupole couplings lay typically 10% from the measured ones, but small ones can be far off, and in four salts with nearly degenerate d orbitals Fe's Mössbauer splittings were mostly 1.6 to 3 times too large."}, "notes": ["The gradients are for atoms at rest. Vzz is the tensor's principal value of largest size. A coupling is the size of eQVzz/h, for the isotope's tabulated quadrupole moment Q (Stone, IAEA, INDC(NDS)-0833, 2021). A site's number counts its element's sites in the structure's order.", "Spin–orbit coupling is left out, which can move the gradients at and beside Ta. In our tests it moved some heavy elements' by next to nothing, and Bi's in Bi₂Se₃ by over half.", "The gradients are those of the magnetic state, whose order, uneven filling of the orbitals or slight distortion can give a site a gradient or an asymmetry that the structure's symmetry forbids. Where it makes a site's atoms differ, the largest is given. An NQR line leaves out the hyperfine field of that order, which would split it.", "The remaining notes are on the crystal's structure and ground state.", "r²SCAN+U can choose the wrong magnetic order, or give one to a crystal that really has none.", "A U can give moments to a compound with one d electron that really has none, as it does the metal SrVO₃, and VO₂, whose ions really pair."], "caution": "Some of these results are doubtful; see the notes after them.", "structure": {"cell": {"a": 9.129, "b": 6.772, "c": 7.401, "beta": 113.4}, "sites": [["Ti", "2a", 0, 0, 0], ["Ti", "2c", 0, 0, 0.5], ["Ta", "4i", 0.3222, 0, 0.3251], ["Ta", "4i", 0.3318, 0, 0.8304], ["O", "4g", 0, 0.3119, 0], ["O", "4i", 0.1087, 0, 0.3127], ["O", "4i", 0.2473, 0, 0.0387], ["O", "4i", 0.435, 0, 0.6277], ["O", "8j", 0.1747, 0.2019, 0.6776]], "relaxed_in": "r²SCAN+U (U = 1.4 eV on Ti)", "starting_structure": "a calculated one from the Alexandria database"}, "values": {"sites": {"Ti1": {"Vzz_1e21_V_per_m2": -4.69, "asymmetry": 0.51, "Vzz_axis": "at 90° to its shortest bond (to O)", "isotope": "49Ti", "quadrupole_coupling_size_MHz": 28.0, "highest_NQR_line_MHz": 5.84}, "Ti2": {"Vzz_1e21_V_per_m2": 2.15, "asymmetry": 0.37, "Vzz_axis": "towards a neighbouring O", "isotope": "49Ti", "quadrupole_coupling_size_MHz": 12.8, "highest_NQR_line_MHz": 2.71}, "Ta1": {"Vzz_1e21_V_per_m2": -3.26, "asymmetry": 0.2, "isotope": "181Ta", "quadrupole_coupling_size_MHz": 250, "highest_NQR_line_MHz": 53.4}, "Ta2": {"Vzz_1e21_V_per_m2": -7.6, "asymmetry": 0.41, "isotope": "181Ta", "quadrupole_coupling_size_MHz": 582, "highest_NQR_line_MHz": 123}, "O1": {"Vzz_1e21_V_per_m2": -2.05, "asymmetry": 0.78, "isotope": "17O", "quadrupole_coupling_size_MHz": 1.27, "highest_NQR_line_MHz": 0.348}, "O2": {"Vzz_1e21_V_per_m2": 1.95, "asymmetry": 0.96, "isotope": "17O", "quadrupole_coupling_size_MHz": 1.21, "highest_NQR_line_MHz": 0.322}, "O3": {"Vzz_1e21_V_per_m2": -2.49, "asymmetry": 0.63, "isotope": "17O", "quadrupole_coupling_size_MHz": 1.54, "highest_NQR_line_MHz": 0.434}, "O4": {"Vzz_1e21_V_per_m2": 2.37, "asymmetry": 0.98, "isotope": "17O", "quadrupole_coupling_size_MHz": 1.46, "highest_NQR_line_MHz": 0.389}, "O5": {"Vzz_1e21_V_per_m2": -2.24, "asymmetry": 0.93, "isotope": "17O", "quadrupole_coupling_size_MHz": 1.39, "highest_NQR_line_MHz": 0.372}}}, "ground_state": {"method": "r²SCAN+U", "program": "dft", "energy_above_hull_meV_per_atom": 32, "magnetic_order": "antiferromagnetic"}, "notes_on_the_results": {"notes": ["At Ta1, Ta2, O1, O2, O3, O4 and O5, a coarser mesh of k-points may change the gradient by up to a quarter, or by 0.04 × 10²¹ V/m² where it is small.", "Where the asymmetry is near 1, Vzz's sign and axis say little.", "The remaining notes are on the crystal's structure and ground state.", "The electrons with a U may settle in several states, and this is the lowest that a search found in this cell.", "The crystal comes out as a metal with its U, which suits insulators: a U favours moments, and an order of charges or orbitals that would open a gap can be missed."]}, "run_times": {"this_property": ["r²SCAN+U single point with electric field gradients, 2 runs (36 atoms, spin-polarised): 81 s (144 k-points) and 3.4 min (280 k-points) on 16 vCPUs (AMD EPYC)."]}}